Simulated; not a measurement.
{"step": "H in the O vacancy + H on a nearby anion → the vacancy + H₂, in a cell of charge +2", "site": "a vacancy of O", "place": "1.0 Å into the amorphous HfO₂ from interface 1, amorphous InGa₃Zn₂O₈ under amorphous HfO₂", "stack": "amorphous HfO₂ on amorphous InGa₃Zn₂O₈", "series": ["the reactions of one O vacancy (at O210, a vacancy of O) in a stack of amorphous HfO₂ on amorphous InGa₃Zn₂O₈, by the reagent", "the step H in the O vacancy + H on a nearby anion → the vacancy + H₂, in a cell of charge +2, at the O vacancy of amorphous HfO₂ in a stack of amorphous HfO₂ on amorphous InGa₃Zn₂O₈, by its depth at interface 1, amorphous InGa₃Zn₂O₈ under amorphous HfO₂", "H in the O vacancy + H on a nearby anion → the vacancy + H₂, in a cell of charge +2, at the vacancy that O210 leaves in a stack of amorphous HfO₂ on amorphous InGa₃Zn₂O₈, and in stacks made from the same glass, by the channel's share of In among In and Ga"], "model": "The clean cell has 260 atoms and is 11.0 × 11.0 Å in the plane. It repeats 14 Å of amorphous InGa₃Zn₂O₈ and 12 Å of amorphous HfO₂, with no vacuum. The periodic stack has 14 Å of amorphous InGa₃Zn₂O₈ and 12 Å of amorphous HfO₂, with two abrupt interfaces and no hydrogen. Both glasses were melted and quenched together, with walls to keep their cations from mixing, on the learned potential NEP89, and then annealed on the learned potential PET-MAD, while a restraint kept the layers from polarising along the normal. This one was chosen from 8 that r²SCAN relaxed, by their energies, gaps, built-in fields and odd coordinations. It was quenched as InGaZnO₄, and Ga then replaced half of the In, evenly in depth and on the sites with fewer neighbours. r²SCAN aged it by keeping whichever of 601 local disturbances lowered it, and relaxed its atoms and its period at a fixed area. The glass rearranged on that replacement, with atoms moving by up to 2.3 Å, so a site may have other neighbours than in the InGaZnO₄ stack. It is one model of many possible local structures.", "method": "Plane-wave PAW DFT in our DFT code, with waves that fade out about a cutoff of 510 eV and end at 561, the one k-point (¼, ¼, ¼) and 0.01 eV of Gaussian smearing. A model of springs sketched routes for this step, with its possible partners and the sides from which they meet. A learned potential followed those, and proposed 4 routes. The meta-GGA r²SCAN took a single point at each one's top, and relaxed the ends of each, with all atoms free in a fixed lattice. It ran a climbing-image nudged elastic band of five inner images on 2 of them, and the one with about the lowest top is given, with a preference for the named bonds and for low ends. The screened hybrid HSE06 then relaxed that route's ends and band again. The values in the double range-separated hybrid HISS are single points on HSE06's structures. A charge's periodic images are removed by this study's own solution of Komsa and Pasquarello's model for layered dielectrics. A band edge is the bulk's in the same functional, lined up by the potential in its layer. Every functional's start, top and end were solved with a search for lower electronic states. This is one step at one site of one model, and another mechanism can be lower. The energies have no vibrations, tunnelling or temperature.", "known_errors": "Against 10 measured activation energies of H₂'s reaction with dangling bonds and of the H's loss, with zero-point terms, HSE06 was 0.35 eV off on average (16% of their size). That missed our marks, but beat predicting no change between like cases. The others' mean misses were: HISS 0.36 eV (17%), r²SCAN 0.39 eV (18%). At the Si and Ge of a channel, its barriers counted from H₂ in the gas were on average 0.33 eV too low (21%), and its energies to free an H atom 0.48 eV too high (18%). Some of the measured barriers count from H₂ dissolved in the oxide, which could move that first error by 0.1 eV (6%) either way. Those are all in Si, SiGe, SiC or SiO₂, and no other material's, passivant's or step's energy was checked. In 162 cases drawn at random, a wider search from another seed found a top over 0.1 eV lower in r²SCAN for 11, by up to 1.05 eV (65% of its barrier). In 124 cases, VASP's r²SCAN barrier on the same structures differed by 0.01 eV on average (0.9%).", "notes": ["In HSE06 and r²SCAN the end's H₂ is stretched, so it is bound to the site and not free.", "In HSE06 the end lies under 0.03 eV below the top, and so is hardly a minimum.", "In r²SCAN another route's start, with the reactants placed otherwise, lies 0.10 eV under this one's, so the barrier from there is that much higher.", "The two paths differ in whether O97–Hf178 changes, so some of the functionals' spread may come from that."], "conventions": "The reaction energy is the end's less the start's. Each is this route's own local minimum, with the reactants or the products side by side, and their lowest form can lie well under it. Atoms keep their numbers in the clean stack, but for added ones and the site's own H, which follow those, and z runs across the layers. Each near atom is given in one periodic image, so a bond may cross the cell's edge. An IAO charge is an atom's charge in our DFT code's intrinsic atomic orbitals. This thin cell's gap is wider than the bulk's, so it can hold a carrier on atoms that it would leave in a thick layer.", "bonds_in_HSE06": {"broken": ["O89–H262", "Hf146–O239", "Hf172–O223", "Hf173–H261"], "formed": ["O85–Hf146", "Hf170–O239", "Hf173–O214", "Hf177–O239", "H261–H262"]}, "barrier_eV": {"HSE06": 0.61, "HISS": 0.74, "r²SCAN": 0.47}, "reverse_barrier_eV": {"HSE06": 0.03, "HISS": 0.04, "r²SCAN": 0.04}, "reaction_energy_eV": {"HSE06": 0.58, "HISS": 0.7, "r²SCAN": 0.43}, "agreement_of_the_functionals": {"spread_of_the_barrier": "0.27 eV, or 44% of HSE06's barrier", "all_give_the_reaction_energy_one_sign": true}, "paths": {"HSE06": {"distance_along_it_angstrom": [0.0, 0.73, 1.46, 2.22, 2.92, 3.57, 4.04], "uncorrected_energy_eV": [0.0, 0.05, 0.07, 0.09, 0.16, 0.63, 0.6], "lengths_angstrom": {"O85–Hf146": [3.19, 3.08, 2.97, 2.84, 2.81, 2.79, 2.78], "O89–H262": [0.98, 0.98, 0.98, 0.98, 0.99, 1.44, 1.78], "Hf146–O239": [2.3, 2.42, 2.57, 3.12, 3.37, 3.39, 3.4], "Hf161–H261": [3.21, 3.24, 3.27, 3.25, 3.17, 3.28, 3.06], "Hf170–O239": [3.3, 2.82, 2.33, 2.35, 2.38, 2.38, 2.38], "Hf172–O223": [2.33, 2.32, 2.32, 2.35, 2.69, 2.94, 2.98], "Hf173–O214": [3.12, 2.92, 2.51, 2.43, 2.39, 2.27, 2.24], "Hf173–H261": [2.1, 2.1, 2.13, 2.15, 2.19, 2.38, 2.55], "Hf174–H261": [2.08, 2.09, 2.1, 2.11, 2.13, 2.31, 2.37], "Hf177–O239": [3.48, 3.36, 3.24, 2.84, 2.48, 2.46, 2.44], "H261–H262": [1.57, 1.56, 1.54, 1.55, 1.5, 0.86, 0.78]}}, "r²SCAN": {"distance_along_it_angstrom": [0.0, 0.68, 1.36, 2.04, 2.66, 3.24, 3.77], "uncorrected_energy_eV": [0.0, 0.04, 0.04, 0.08, 0.15, 0.48, 0.45], "lengths_angstrom": {"O85–Hf146": [3.15, 3.03, 2.91, 2.81, 2.78, 2.75, 2.74], "O89–H262": [0.98, 0.99, 0.99, 0.99, 1.0, 1.42, 1.8], "O97–Hf178": [2.87, 2.89, 2.92, 2.84, 2.72, 2.61, 2.52], "Hf146–O239": [2.31, 2.43, 2.61, 3.09, 3.34, 3.35, 3.37], "Hf161–H261": [3.2, 3.21, 3.25, 3.21, 3.17, 3.28, 3.03], "Hf170–O239": [3.24, 2.78, 2.36, 2.38, 2.4, 2.4, 2.4], "Hf172–O223": [2.35, 2.34, 2.35, 2.41, 2.73, 2.94, 2.99], "Hf173–O214": [3.11, 2.88, 2.49, 2.45, 2.39, 2.28, 2.25], "Hf173–H261": [2.1, 2.11, 2.13, 2.15, 2.19, 2.36, 2.52], "Hf174–H261": [2.08, 2.1, 2.11, 2.12, 2.14, 2.32, 2.39], "Hf177–O239": [3.46, 3.35, 3.22, 2.84, 2.51, 2.49, 2.47], "H261–H262": [1.55, 1.55, 1.53, 1.53, 1.46, 0.88, 0.78]}}}, "hydrogen's_vibrations_in_r²SCAN": {"moving_atoms_with_all_others_held": ["H261", "H262"], "harmonic_modes_per_cm": {"start": [696, 741, 890, 1005, 1412, 3195], "top": [203, 559, 651, 1152, 1337, 2377], "end": [298, 440, 563, 750, 1024, 3721]}, "note": "The top's unstable mode needs atoms that are held here, so it isn't among these, and the top's zero-point term keeps a mode too many.", "zero_point_energy_to_add_eV": {"barrier": {"H": -0.103, "D": -0.073}, "reverse_barrier": {"H": -0.032, "D": -0.023}, "reaction_energy": {"H": -0.071, "D": -0.05}}}, "rates": {"about": "Estimates as (kT/h) exp(−barrier/kT), with any zero-point term above, and with no entropy or tunnelling. They are for atoms that already lie as at that end, so the supply of a reactant isn't in them. A barrier under 0.15 eV has none, nor has a path with no top between its ends, or an end that is held or that lies over a dip. The isotope ratio is from the harmonic partition functions of the modes above. An error of 0.1 eV is a factor of 18 at 125 °C, and of 6 at 400 °C.", "forward at 125 °C": {"log10_per_second": {"HSE06": 6.5, "HISS": 4.9, "r²SCAN": 8.3}, "spread_in_decades": 3.4, "rate_over_that_with_D_for_every_moving_H": 1.9}, "forward at 400 °C": {"log10_per_second": {"HSE06": 9.4, "HISS": 8.4, "r²SCAN": 10.4}, "spread_in_decades": 2.0, "rate_over_that_with_D_for_every_moving_H": 1.4}}, "electrons_in_HSE06": {"gap of amorphous InGa₃Zn₂O₈, eV": 2.86, "start": {"iao_charges": {"H261": -0.39, "H262": 0.35, "Hf174": 1.51, "Hf173": 1.48, "Hf161": 1.66, "O89": -0.74}, "localised orbitals over the valence edge of amorphous InGa₃Zn₂O₈": [{"eV": 5.65, "spin": "both", "filling": 0.0, "largest_shares": {"Hf173": 0.12, "Hf160": 0.07, "Hf172": 0.05, "O243": 0.03}}]}, "top": {"iao_charges": {"H261": -0.19, "H262": 0.19, "Hf174": 1.53, "Hf173": 1.52, "Hf161": 1.65, "O89": -0.75}}, "end": {"iao_charges": {"H261": -0.09, "H262": 0.12, "Hf174": 1.52, "Hf173": 1.53, "Hf161": 1.65, "O89": -0.75}, "localised orbitals over the valence edge of amorphous InGa₃Zn₂O₈": [{"eV": 5.56, "spin": "both", "filling": 0.0, "largest_shares": {"Hf161": 0.11, "Hf173": 0.05, "H261": 0.04, "Hf170": 0.03}}]}}, "ends_in_HSE06": {"start": [{"atom": "H261", "bonds_angstrom": {"Hf174": 2.082, "Hf173": 2.1}, "bond_angles_degrees": [134.7]}, {"atom": "H262", "bonds_angstrom": {"O89": 0.977}}, {"atom": "Hf174", "bonds_angstrom": {"O117": 1.974, "O201": 2.015, "O130": 2.075, "H261": 2.082, "O257": 2.14, "O137": 2.148}}, {"atom": "Hf173", "bonds_angstrom": {"O136": 2.007, "O64": 2.049, "O229": 2.05, "O139": 2.051, "H261": 2.1, "O243": 2.21}}, {"atom": "Hf161", "bonds_angstrom": {"O72": 1.939, "O137": 2.058, "O229": 2.076, "O213": 2.093, "O114": 2.211}}, {"atom": "O89", "bonds_angstrom": {"H262": 0.977, "Hf147": 2.105, "Hf172": 2.106}, "bond_angles_degrees": [107.3, 113.6, 136.4]}], "end": [{"atom": "H261", "bonds_angstrom": {"H262": 0.783, "Hf174": 2.373}, "bond_angles_degrees": [99.6]}, {"atom": "H262", "bonds_angstrom": {"H261": 0.783}}, {"atom": "Hf174", "bonds_angstrom": {"O117": 1.926, "O201": 1.99, "O130": 2.081, "O137": 2.109, "O257": 2.132, "H261": 2.373}}, {"atom": "Hf173", "bonds_angstrom": {"O136": 2.009, "O64": 2.017, "O139": 2.091, "O229": 2.167, "O243": 2.181, "O214": 2.243}}, {"atom": "Hf161", "bonds_angstrom": {"O72": 1.924, "O137": 2.072, "O229": 2.096, "O213": 2.118, "O114": 2.182}}, {"atom": "O89", "bonds_angstrom": {"Hf172": 1.928, "Hf147": 1.991}, "bond_angles_degrees": [135.3]}]}, "near_atoms_in_HSE06_angstrom": {"start": {"H262": [-0.52, 0.27, 0.22], "H261": [0.94, -0.17, -0.14], "O89": [-1.46, 0.38, 0.47], "Hf173": [0.93, -1.83, 1.15], "O243": [-0.1, -0.53, 2.61], "O136": [-0.67, -2.6, 0.21], "Hf174": [2.03, 1.6, -0.23], "O63": [-1.12, -1.12, -2.2], "Hf172": [-1.75, 0.8, 2.51], "Hf147": [-2.62, -0.39, -1.11], "O201": [1.73, 1.64, 1.76], "O130": [0.57, 2.94, -0.87], "O229": [2.29, -2.55, -0.21], "O257": [2.18, 1.44, -2.36], "O139": [2.43, -1.13, 2.35], "O137": [3.64, 0.19, -0.35], "O91": [-2.8, 1.37, -1.94], "Ga11": [0.87, 2.7, -2.71], "O128": [-2.08, 3.44, -0.06], "O214": [-1.39, -3.32, 2.62], "Hf161": [3.52, -1.51, -1.51], "O97": [-3.49, 1.52, 1.85], "O242": [-4.5, 0.03, -0.06], "O64": [1.21, -3.56, 2.22], "O117": [3.46, 2.88, 0.22], "Hf146": [2.53, -4.58, 0.96], "Hf170": [-5.01, -1.63, 0.86], "O114": [4.59, -0.19, -2.92], "O72": [5.0, -2.45, -0.7], "O213": [3.82, -2.55, -3.3], "O223": [-2.62, 1.41, 4.59], "O239": [3.89, -3.57, 2.5], "Hf177": [-4.37, -1.97, 3.95], "O85": [3.73, -4.85, -1.99], "Ga33": [4.53, -1.3, -4.45]}, "top, those over 0.1 Å from the start": {"H262": [0.0, 0.0, 0.0], "H261": [0.82, -0.2, -0.17], "O89": [-1.39, 0.21, 0.35], "Hf173": [0.81, -2.03, 1.36], "O243": [-0.03, -0.45, 2.62], "O136": [-0.57, -2.66, 0.03], "Hf174": [2.11, 1.71, -0.25], "O63": [-1.19, -1.19, -2.3], "Hf172": [-1.69, 0.78, 2.2], "O214": [-0.92, -3.04, 2.43], "O242": [-4.54, -0.09, -0.03], "O64": [1.56, -3.7, 2.23], "O117": [3.54, 2.95, 0.2], "Hf146": [2.48, -4.66, 0.64], "Hf170": [-4.95, -1.79, 0.97], "O213": [3.84, -2.61, -3.21], "O223": [-2.83, 1.6, 4.79], "O239": [4.75, -3.0, 2.54], "Hf177": [-4.48, -2.04, 3.95], "O85": [3.62, -4.94, -1.89]}, "end, those over 0.1 Å from the start": {"H262": [0.24, -0.01, -0.21], "H261": [0.94, -0.26, -0.44], "O89": [-1.44, 0.18, 0.36], "Hf173": [0.79, -2.04, 1.38], "O243": [-0.03, -0.45, 2.62], "O136": [-0.56, -2.66, 0.03], "Hf174": [2.16, 1.77, -0.26], "O63": [-1.19, -1.2, -2.31], "Hf172": [-1.71, 0.77, 2.18], "O214": [-0.92, -3.03, 2.43], "Hf161": [3.56, -1.52, -1.41], "O97": [-3.56, 1.58, 1.78], "O242": [-4.53, -0.1, -0.04], "O64": [1.56, -3.7, 2.23], "O117": [3.57, 2.99, 0.2], "Hf146": [2.48, -4.65, 0.63], "Hf170": [-4.95, -1.78, 0.97], "O213": [3.86, -2.62, -3.2], "O223": [-2.85, 1.61, 4.8], "O239": [4.76, -2.99, 2.55], "Hf177": [-4.49, -2.03, 3.95], "O85": [3.62, -4.96, -1.88]}}, "other_routes_in_r²SCAN": ["Its top lies 0.14 eV over the given one's."], "run_times": ["r²SCAN relaxation in our DFT code (260 atoms): 227 s on 16 vCPUs (AMD EPYC).", "r²SCAN single point with a search for lower states in our DFT code, 4 runs (260 to 261 atoms): 193 to 323 s each on 32 vCPUs (AMD EPYC, Intel Xeon).", "sketches of the reaction's routes from a model of springs: 8 s on 2 vCPUs (AMD EPYC).", "searches for saddles and their ends with a learned potential, and not DFT (261 atoms): 192 s on one shared H100.", "r²SCAN single point in our DFT code, 4 runs (261 atoms): 87 to 109 s each on 16 vCPUs (AMD EPYC).", "r²SCAN relaxation of a reaction's end in our DFT code, 8 runs (261 atoms): 260 to 573 s each on 16 vCPUs (AMD EPYC).", "r²SCAN elastic band in our DFT code, 2 runs (261 atoms): 724 to 928 s each on 32 vCPUs (Intel Xeon).", "HSE06 relaxation in our DFT code (260 atoms): 405 s on 32 vCPUs (AMD EPYC).", "HSE06 single point with a search for lower states in our DFT code (260 atoms): 1,134 s on 32 vCPUs (AMD EPYC).", "HSE06 relaxation of a reaction's end in our DFT code, 2 runs (261 atoms): 27 to 32 s each on one H200.", "HSE06 elastic band in our DFT code (261 atoms): 138 s on one H200.", "HSE06 single point with a search for lower states in our DFT code, 3 runs (261 atoms): 62 to 75 s each on one H200.", "HISS single point with a search for lower states in our DFT code, 3 runs (261 atoms): 89 to 96 s each on one H200.", "HISS single point with a search for lower states in our DFT code (260 atoms): 1,857 s on 32 vCPUs (Intel Xeon).", "r²SCAN displacements of hydrogen in our DFT code, 3 runs (261 atoms): 501 to 884 s each on 16 vCPUs (AMD EPYC, Intel Xeon)."]}